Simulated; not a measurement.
{"material": "amorphous Al₈₄Ta₁₆ oxide", "family": "amorphous high-κ oxides", "design": {"base": "Al", "second": "Ta", "second_percent": 16, "third": null, "third_percent": 0, "fourth": null, "fourth_percent": 0, "nitrogen": 0}, "nominal_atomic_percent": {"Al": 31.58, "O": 62.41, "Ta": 6.02}, "method": "The learned potential PET-MAD-S 1.6 cooled 6 melts of about 101 atoms (starting temperature 3100 to 3700 K) at 69 to 82 K/ps, with its pressure corrected to DFT's, to 45% of their starting temperature, and then to 300 K in a few ps. r²SCAN+rVV10 then relaxed each glass's atoms and volume at 0 K. Springs kept the hot anions from pairing. So fast a quench leaves more disorder than a real glass has, and the composition may really crystallise or unmix. VASP then calculated the cells in r²SCAN+rVV10 at one k-point, without spin. A cell counts as relaxed if no force is over 0.15 eV/Å. A learned potential proposes how the ions follow a strain or a field, and directions in which it slides are pinned. That can leave one cell's modulus a fifth too high. The moduli are Voigt's averages, an upper bound. Neighbours are counted within 1.32 times the cation's usual distance to its three nearest anions, and their means are over the cations. The mean bond length averages each kind of bond's median. The formation energy is from the elements' crystals and molecules, whose runs had their own cutoff and k-meshes, with no correction. The electrons' responses are plain r²SCAN's. The spectrum is of independent electrons on a finer mesh, with the empty bands raised by HSE06's shift. Tauc's line is fitted where α is 30,000 to 200,000 per cm, and no gap is given where it ends well below the cells' lowest transitions. The index is at 633 nm, from ε∞ in a finite field, with that spectrum's dispersion.", "check_against_measurements": {"summary": "Against measurements on dense films and bulk glasses of oxides and oxynitrides, this method's mean error, and its root-mean-square error in a change, were: density 1% low and 5% (45 cases); Young's modulus 18% low and 21% (29 cases); index 1% high and 3% (34 cases); dielectric constant κ 3% low and 37% (76 cases); Tauc gap 13% low and 23% (31 cases, and 1 with no value). Over amorphous materials of all sorts, they were 1% high and 2% for 50 bond lengths, and 1% high and 13% for 53 coordination numbers. No formation energy or thermal conductivity was compared.", "properties": {"density": {"bar": "met", "least_change_taken_as_resolved": "12%"}, "Young's modulus": {"bar": "missed, with an error in a change of 21% (23% among films), against a bar of 11% and 64% for predicting no change", "least_change_taken_as_resolved": "26%"}, "refractive index": {"bar": "missed, with an error in a change of 4.1% among films, against a bar of 3.5% and 19% for predicting no change", "least_change_taken_as_resolved": "7%"}, "dielectric constant κ": {"bar": "missed, with an error in a change of 37% (45% among films), against a bar of 15% and 90% for predicting no change", "least_change_taken_as_resolved": "57%"}, "Tauc gap": {"bar": "missed, with an error in a change of 23%, against a bar of 9% and 39% for predicting no change", "least_change_taken_as_resolved": "26%"}, "mean bond length": {"bar": "missed, with an error in a change of 2.7% among films, against a bar of 2% and 22% for predicting no change", "least_change_taken_as_resolved": "4%"}, "mean coordination number": {"bar": "missed, with an error in a change of 13% (15% among films), against a bar of 10% and 69% for predicting no change", "least_change_taken_as_resolved": "17%"}}}, "density_g_per_cm3": {"mean": 4.439, "standard_error": 0.049, "cells": 6}, "youngs_modulus_gpa": {"mean": 158.717, "standard_error": 5.096, "cells": 6}, "refractive_index": {"mean": 1.78, "standard_error": 0.007, "cells": 4}, "static_dielectric_constant": {"mean": 10.829, "standard_error": 0.427, "cells": 4}, "tauc_gap_ev": {"mean": 5.162, "standard_error": 0.074, "cells": 4}, "mean_coordination": {"mean": 4.961, "standard_error": 0.042, "cells": 6}, "mean_bond_length_angstrom": {"mean": 1.856, "standard_error": 0.006, "cells": 6}, "formation_energy_ev_per_atom": {"mean": -3.188, "standard_error": 0.005, "cells": 6}, "reuss_lower_bound_on_youngs_modulus_gpa": 144.355, "neighbours": {"Al": {"O": {"number": 4.729, "median_distance_angstrom": 1.819}}, "O": {"Al": {"number": 2.402, "median_distance_angstrom": 1.819}, "Ta": {"number": 0.59, "median_distance_angstrom": 2.008}}, "Ta": {"O": {"number": 6.194, "median_distance_angstrom": 2.008}}}, "spectrum": {"note": "Near and below the gap it includes the defect states that so fast a quench leaves.", "photon_energy_ev": [4.2, 4.7, 5.2, 5.7, 6.2, 6.7, 7.2, 7.7, 8.2], "epsilon_2": [0.0, 0.011, 0.048, 0.219, 0.678, 1.35, 1.859, 2.023, 1.963]}, "notes_on_the_results": {"remarks": ["HSE06's highest filled and lowest empty levels at Γ, which may be a defect's, lie 5.12, 4.48, 5.04, 4.55 eV apart in the cells. It puts the six levels on each side of the gap 1.17 eV further apart, on average, than r²SCAN does.", "Tauc's line is fitted to the cells' mean r²SCAN spectrum of independent electrons, raised by that much, where α is 30,000 to 200,000 cm⁻¹. α first reaches 10,000 cm⁻¹ at 5.35 eV and 100,000 cm⁻¹ at 6.20 eV.", "The cells' own indices are 1.776, 1.793, 1.789, 1.763, and those cells' mean density is 4.379 g/cm³."]}, "run_times": ["melt and quench on the learned potential PET-MAD-S 1.6 (with VASP's single points, to correct its pressure), 6 runs (101 atoms): 4,633 to 6,693 s each on 4 vCPUs (AMD EPYC).", "r²SCAN+rVV10 relaxation in VASP, 6 runs (101 atoms): 295 to 551 s each on 16 vCPUs (AMD EPYC).", "r²SCAN response to a field in VASP, 4 runs (101 atoms): 773 to 1,557 s each on 16 vCPUs (AMD EPYC, Intel Xeon).", "r²SCAN+rVV10 force constants in VASP, 4 runs (101 atoms): 485 to 791 s each on 16 vCPUs (AMD EPYC).", "r²SCAN+rVV10 elastic constants in VASP, 6 runs (101 atoms): 489 to 1,296 s each on 16 vCPUs (AMD EPYC, Intel Xeon).", "HSE06 levels in VASP, 4 runs (101 atoms): 134 to 227 s each on 16 vCPUs (AMD EPYC, Intel Xeon).", "r²SCAN optical spectrum in VASP, 4 runs (101 atoms): 430 to 636 s each on 16 vCPUs (AMD EPYC)."]}